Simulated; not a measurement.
{"formula": "Zr2FePt9", "space_group": "P4/mmm", "property": "relaxed structure and formation energy", "method": {"name": "r²SCAN", "program": "our DFT code", "known_error": "On magnetic metals in our tests, it missed measured formation enthalpies by 0.08 eV per atom and volumes by 2% on average. Its competing phases and elements may have used any of our builds. Put on one zero, their energies agreed within 0.13 meV per atom in nine of ten, but about one magnetic run in fifty ended in another state."}, "notes": ["A learned potential took the relaxation's first steps, and DFT finished it. No distortion of lower symmetry was looked for, except any that an order of spins or orbitals brings, so the crystal may be unstable against one.", "The values with spin–orbit coupling rest on a further run, with no atom moved and the spins started along c. All the others leave it out. In our tests on six compounds, our DFT code and VASP differed by 0.01 eV per atom on average in the coupling's effect on the formation energy.", "The hull is built from a list of measured and predicted phases of these elements, in the same method. Most of those were relaxed by a learned potential and then loosely by DFT, which in a few left the potential's cell as it was.", "In our tests the cohesive energies of 22 transition metals missed by 0.4 eV per atom on average, and a compound carries its elements' errors in proportion.", "The states at the Fermi level are averaged over about 0.1 eV.", "A label such as Pt1 counts that element's sites, in the structure's order.", "The formation energy is relative to ω-Zr (lower in r²SCAN than its usual form), ferromagnetic bcc Fe and fcc Pt.", "Our list of phases has no other structure of this formula, so none was compared.", "r²SCAN puts the magnetic metals Cr, Fe and Co too low in energy beside many of their compounds, so one that has been made can seem unstable, most of all where that element is among its competing phases. In our tests, the formation energies of CoSb, Co₂P, Zr₂Co, HfCo₂, FeGe, FeSi and Cr₃Si lay about 0.1 to 0.2 eV per atom above measured ones, but those of Pt's alloys with Cr or Fe (CrPt₃, FePt, FePt₃ and Fe₃Pt) lay about as far below.", "r²SCAN can give a metal moments that are too large, or that the real one lacks, and can choose the wrong order."], "structure": {"cell": {"a": 3.984, "c": 11.905}, "sites": [["Zr", "2g", 0, 0, 0.3275], ["Fe", "1a", 0, 0, 0], ["Pt", "1c", 0.5, 0.5, 0], ["Pt", "2e", 0, 0.5, 0.5], ["Pt", "2h", 0.5, 0.5, 0.3307], ["Pt", "4i", 0, 0.5, 0.1607]], "relaxed_in": "r²SCAN", "before_relaxation": {"source": "a calculated one from the Alexandria database", "space_group": "P4/mmm", "cell": {"a": 4.016, "c": 12}, "sites": [["Zr", "2g", 0, 0, 0.3272], ["Fe", "1a", 0, 0, 0], ["Pt", "1c", 0.5, 0.5, 0], ["Pt", "2e", 0, 0.5, 0.5], ["Pt", "2h", 0.5, 0.5, 0.3306], ["Pt", "4i", 0, 0.5, 0.16]]}}, "values": {"formation_energy_eV_per_atom": -0.842, "energy_above_hull_meV_per_atom": 3, "cohesive_energy_eV_per_atom": 6.44, "band_gap_eV": 0.0, "states_at_fermi_level_per_eV_per_atom": 0.35, "unenhanced_sommerfeld_coefficient_mJ_per_K2_per_mol_of_atoms": 0.81, "density_g_per_cm3": 17.53, "volume_Å3_per_atom": 15.74, "magnetic_order": "antiferromagnetic", "kind_of_order_is_decided_in_this_method": true, "net_moment_μB_per_formula_unit": 0.0, "formation_energy_with_spin_orbit_eV_per_atom": -0.814, "band_gap_with_spin_orbit_eV": 0.0, "states_at_fermi_level_with_spin_orbit_per_eV_per_atom": 0.35, "dimensions_of_bonding": 3, "is_polar": false, "nearest_neighbours_Å": {"Fe–Pt": 2.76, "Pt–Pt": 2.76, "Zr–Pt": 2.81}, "neighbours": {"Zr": "12 Pt (4 at 2.81, 4 at 2.82 and 4 at 2.86 Å) [cuboctahedron]", "Fe": "12 Pt (8 at 2.76 and 4 at 2.82 Å) [cuboctahedron]", "Pt1": "8 Pt at 2.76 Å and 4 Fe at 2.82 Å [cuboctahedron]", "Pt2": "8 Pt (4 at 2.82 and 4 at 2.83 Å) and 4 Zr at 2.86 Å [cuboctahedron]", "Pt3": "4 Zr at 2.82 Å and 8 Pt (4 at 2.83 and 4 at 2.84 Å) [cuboctahedron]", "Pt4": "2 Fe at 2.76 Å, 8 Pt (2 at 2.76, 4 at 2.82 and 2 at 2.84 Å) and 2 Zr at 2.81 Å [cuboctahedron]"}, "shortest_distances_of_other_pairs_Å": {"Zr–Fe": 3.9, "Zr–Zr": 3.98, "Fe–Fe": 3.98}, "lowest_mixture_of_other_formulas": [{"formula": "ZrPt3", "space_group": "P6_3/mmc", "share_of_atoms": 0.667, "formation_energy_eV_per_atom": -1.119, "structure_is_from": "the Materials Project"}, {"formula": "FePt3", "space_group": "Pm-3m", "share_of_atoms": 0.333, "formation_energy_eV_per_atom": -0.297, "structure_is_from": "the Materials Project"}], "energy_above_that_mixture_meV_per_atom": 3}, "run_times": {"relaxation_and_ground_state": ["The learned potential PET-OMat, first guess at the structure, which DFT may not use (12 atoms): 8 s on 4 vCPUs (Intel Xeon).", "Our DFT code, r²SCAN single point, 4 runs (12 atoms): from 9 s (256 k-points, light settings) to 17 s (50 k-points, spin-polarised) on 4 vCPUs, summing to 58 s.", "Our DFT code, r²SCAN single point, 7 runs (spin-polarised): from 21 s (24 atoms, 128 k-points, light settings) to 34 s (24 atoms, 280 k-points) on 16 vCPUs, summing to 3.4 min.", "Our DFT code, r²SCAN relaxation, 3 runs (spin-polarised): from 23 s (12 atoms, 196 k-points, 5 steps) to 67 s (24 atoms, 280 k-points, 4 steps) on 16 vCPUs (Intel Xeon), summing to 2.4 min.", "Our DFT code, r²SCAN single point with band energies (24 atoms, 280 k-points, bands at 117 k-points, spin-polarised): 63 s on 16 vCPUs (AMD EPYC).", "Our DFT code, r²SCAN single point with density of states (24 atoms, 60 k-points, 480-point k-mesh for the density of states, spin-polarised): 1.8 min on 16 vCPUs (Intel Xeon).", "Our DFT code, r²SCAN+SOC single point with density of states (24 atoms, 60 k-points, 480-point k-mesh for the density of states): 96 s on 16 vCPUs (AMD EPYC).", "Together these used 2.8 vCPU-hours."]}}